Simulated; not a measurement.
{"formula": "MgMn2O4", "space_group": "I4_1/a", "property": "refractive index and optical absorption", "method": {"name": "r²SCAN+U by independent particles, moved to HSE06's gap, without excitons, local fields, phonons or spin–orbit coupling", "program": "dft", "known_error": "We have no test on magnets, and in our tests on 54 other crystals with direct gaps over 1.2 eV, it missed the refractive index measured below the gap by 3% on average."}, "notes": ["In a magnet one shift for all transitions is crude, and those within an ion's own shell, which colour many such crystals, are missing.", "The onsets share the error of HSE06's gap. In our tests on 44 magnetic insulators of 3d metals, HSE06 missed the measured gap, mostly an edge of absorption, by 0.7 eV on average, and was usually too wide.", "Coordinates of k are in the reciprocal axes of the conventional cell.", "The remaining notes are on the crystal's structure and ground state.", "In our tests on oxides, the gap in r²SCAN with a U missed measured ones by 0.5 eV on average, and was about as often too wide as too narrow.", "r²SCAN+U can choose the wrong magnetic order, or give one to a crystal that really has none."], "caution": "The crystal's structure or ground state is in some doubt; see the notes after the results.", "values": {"refractive_index_at_long_wavelengths": 2.07, "electronic_permittivity": 4.29, "refractive_index_at_589_nm": 2.17, "refractive_index_at_589_nm_by_polarisation": {"across c": 2.08, "along c": 2.34}, "birefringence_at_long_wavelengths": 0.219, "birefringence_at_589_nm": 0.257, "abbe_number": 11, "onset_of_direct_absorption_at_1_per_μm_eV": 2.91, "onset_above_band_gap_eV": 0.15, "onset_of_direct_absorption_at_10_per_μm_eV": 3.2, "direct_absorption_at_589_nm_per_μm": 0, "efficiency_of_an_ideal_solar_cell_0.5_μm_thick_by_direct_absorption_percent": 5.3}, "structure": {"origin_choice": 2, "cell": {"a": 6.098, "c": 8.138}, "sites": [["Mg", "4a", 0, 0.25, 0.125], ["Mn", "8d", 0, 0, 0.5], ["O", "16f", 0.0294, 0.0146, 0.7343]], "relaxed_in": "r²SCAN+U (U = 1.7 eV on Mn)", "starting_structure": "a calculated one from the Materials Project"}, "ground_state": {"method": "r²SCAN+U", "program": "dft", "energy_above_hull_meV_per_atom": 18, "magnetic_order": "antiferromagnetic"}, "notes_on_the_results": {"notes": ["Every transition is moved up by 1.45 eV, which makes the least direct gap 2.91 eV, as in HSE06. The band gap in HSE06 is 2.76 eV, and without phonons nothing is absorbed between the two.", "The transition across r²SCAN+U's least direct gap, at a point near k = (0.17, 0.78, 0), is weak: its Kane energy 2|p|²/m is 0.15 eV, as a mean over polarisations (0.23 across c and 0.00 along c). No transition at that point up to 3.0 eV higher has a mean Kane energy of 1 eV.", "The polarisations' onsets lie close together: their spread, from where one reaches 1 per μm to where all do, is 0.05 eV.", "Up to 10 eV, the mean ε₂, smoothed by 0.1 eV, has peaks of 2.5 at 3.6 eV, 3.8 at 5.3 eV, 3.9 at 6.2 eV and 5.2 at 7.9 eV.", "Sunlight (AM1.5G) offers 3.4 mA/cm² above the band gap of 2.76 eV, of which a film 500 nm thick on a mirror, with no reflection at its front, absorbs 2.3 by direct transitions. With only the radiative loss of a perfect absorber with that gap, a film's efficiency would be 5.3%.", "The remaining notes are on the crystal's structure and ground state.", "The crystal lies 18 meV per atom above another structure of this formula, a measured one (COD 1528844) in space group I4_1/amd.", "In rougher runs, whose k-points may differ, another magnetic order lies only 0.8 meV per Mn below the one that is given, and has a gap in r²SCAN+U that is about 0.4 eV wider."]}, "run_times": {"this_property": ["HSE06 single point with band energies (14 atoms, 4×4×4 k-mesh, bands at 4 k-points, spin-polarised): 38 s on 16 vCPUs (AMD EPYC).", "r²SCAN+U single point with independent-particle optics (14 atoms, 288 k-points, 144-point k-mesh for the optics, 121 bands, k·p interpolation between the k-points, spin-polarised): 43 s on 16 vCPUs (AMD EPYC).", "r²SCAN+U single point with independent-particle optics (14 atoms, 288 k-points, 1 k-point for the optics, 38 empty bands, spin-polarised): 35 s on 16 vCPUs (AMD EPYC).", "Together these used 31 vCPU-minutes."]}}